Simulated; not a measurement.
{"formula": "ZrCo3B2", "space_group": "R-3m", "property": "vacancy", "of": {"defect": "Zr vacancy", "site": ["Zr", "3a", 0, 0, 0], "charge": 0}, "method": {"name": "r²SCAN supercell, relaxed in a fixed cell", "program": "dft", "known_error": "In 25 pure metals the vacancy's energy was 0.3 eV from the measured one on average and up to 1.1 eV off; no alloy or metallic compound was checked, and of magnetic compounds only two oxides, whose O vacancies were 0.3 and 0.9 eV too high."}, "notes": ["It is in a supercell of 108 atoms that repeats every 10.1 Å.", "In the compound the chemical potential of Zr is at most its element's, and wherever it is lower, the vacancy costs less by as much.", "An element's sites are numbered in the order in which the structure lists them.", "The remaining notes are on the crystal's structure and ground state.", "A measured crystal that otherwise matches it is reported with a distortion to a lower symmetry, which the calculated one lacks.", "r²SCAN puts the magnetic metals Cr, Fe and Co too low in energy beside many of their compounds, so one that has been made can seem unstable, most of all where that element is among its competing phases."], "structure": {"cell": {"a": 8.343, "c": 8.998}, "sites": [["Zr", "3a", 0, 0, 0], ["Zr", "6c", 0, 0, 0.3298], ["Co", "9d", 0.5, 0, 0.5], ["Co", "18h", 0.1659, 0.8341, 0.5274], ["B", "18f", 0.3746, 0, 0]], "relaxed_in": "r²SCAN", "starting_structure": "a measured one from the Crystallography Open Database"}, "values": {"formation_energy_with_its_atom_put_in_its_element_eV": 4.02, "the_same_with_no_atom_moved_eV": 4.72, "element_as": "ω-Zr (space group P6/mmm, lower in r²SCAN than its usual form)", "change_of_net_moment_muB": 0.0}, "ground_state": {"method": "r²SCAN", "program": "dft", "energy_above_hull_meV_per_atom": 47, "magnetic_order": "none"}, "notes_on_the_results": {"notes": ["Of the sites that DFT relaxed, the cheapest is Zr1.", "Relaxing moves the nearest atoms: 12 Co by between 0.08 Å inwards and 0.05 Å outwards; 2 Zr by 0.27 Å inwards; 6 B by 0.05 Å outwards.", "A learned potential (PET-OMat) gave DFT its first guesses, and found no other low minimum by pushing the atoms around this vacancy. Also relaxed: Zr2, 0.78 eV higher (its largest move is Zr's 0.25 Å). That comparison is only on the relaxation's coarser k-points.", "The remaining notes are on the crystal's structure and ground state.", "The crystal's relaxation began in space group R-3 with 18 atoms in the primitive cell, and ended within 0.03 Å of the higher symmetry of space group R-3m."]}, "run_times": {"this_property": ["The learned potential PET-OMat, relaxations of a supercell with a vacancy (107 atoms, 2 defect positions): 46 s on 16 vCPUs (Intel Xeon).", "r²SCAN relaxation in a fixed cell, 3 runs (18 k-points): from 92 s (107 atoms, 5 steps) to 4.4 min (107 atoms, 4 steps) on 16 vCPUs (Intel Xeon), summing to 8.4 min.", "r²SCAN single point, 8 runs: from 90 s (107 atoms, 18 k-points) to 12 min (107 atoms, 18 k-points, spin-polarised) on 16 vCPUs (Intel Xeon), summing to 52 min.", "r²SCAN single point (18 atoms, 108 k-points): 33 s on 4 vCPUs (Intel Xeon).", "Together these used 16 vCPU-hours.", "Its runs, timed or not, include those on the perfect crystal, but not any shared ones behind its element's energy."]}}